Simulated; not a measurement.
{"formula": "Cu2MnIn", "space_group": "Fm-3m", "property": "surface energy and work function", "of": {"face": "(1 1 1)", "terminations": ["Mn, with Cu at 0.89 Å beneath it as cut", "Cu, with In at 0.89 Å beneath it as cut"]}, "method": {"name": "r²SCAN on a slab", "program": "dft", "known_error": "In our r²SCAN tests on four faces of Fe and Ni, work functions were 0.25 to 1.0 eV too low, and Fe's mean surface energy matched measurement; other magnets' are untested."}, "notes": ["The slab was started in the crystal's magnetic order, and no other was tried at the face.", "The surface stress is rough: in our test on one face of a metal, it went from 0.8 to 1.9 N/m with the mesh and the thickness.", "The moments are sizes, for each element's outermost atoms, however deep those lie. Each is within a sphere whose radius is about 0.4 of its atom's shortest bond, so a change in that bond at the face changes the value by that alone.", "The cut breaks 24.3 Cu–Mn (2.67 Å), 18.2 Cu–Cu (3.09 Å), 18.2 Mn–In (3.09 Å) and 12.1 Cu–In (2.67 Å) bonds per nm², for the two new faces together.", "The slab's two sides differ, so its energy and stress are their means, and any pair of numbers is in the order of the terminations.", "The slab is bare and stoichiometric. A learned potential (PET-OMat) chose its cut and starting positions, from which r²SCAN relaxed it, with its middle held. A reconstruction may have been missed, and no other thickness was tried.", "The remaining notes are on the crystal's structure and ground state.", "r²SCAN can give a metal moments that are too large, or that the real one lacks, and can choose the wrong order."], "values": {"mean_surface_energy_J_per_m2": 1.47, "work_function_eV": [3.56, 4.08], "mean_tensile_surface_stress_averaged_over_directions_N_per_m": 0.4, "outer_atoms_move_out_from_slab_middle_A": [{"Mn": -0.18}, {"Cu": -0.34}], "moment_within_spheres_of_topmost_atoms_μB": [{"Mn": 4.11}, {"Mn": 3.82}], "their_moment_within_spheres_in_the_crystal_μB": [{"Mn": 3.98}, {"Mn": 3.98}]}, "structure": {"cell": {"a": 6.171}, "sites": [["Cu", "8c", 0.25, 0.25, 0.25], ["Mn", "4a", 0, 0, 0], ["In", "4b", 0.5, 0.5, 0.5]], "relaxed_in": "r²SCAN", "starting_structure": "a measured one from the Crystallography Open Database", "slab": {"atoms": 12, "thickness_A": 10.7, "surface_cell": {"a": 4.36, "b": 4.36, "gamma": 120.0}}}, "ground_state": {"method": "r²SCAN", "program": "dft", "energy_above_hull_meV_per_atom": 25, "magnetic_order": "ferromagnetic"}, "notes_on_the_results": {"notes": ["Another cut of this face gives 1.46 J/m².", "Another cut of this face gives 1.49 J/m²."]}, "run_times": {"this_property": ["The learned potential PET-OMat, first guess at the structure, which DFT may not use (4 atoms): 13 s on 4 vCPUs (AMD EPYC).", "The learned potential PET-OMat, screening and relaxations of candidate slabs, 3 runs (at most 96 atoms): from 38 s (1 face) to 2.8 min (8 faces) on 16 vCPUs (AMD EPYC), summing to 4.1 min.", "r²SCAN relaxation in a fixed cell, 6 runs (spin-polarised, cell with vacuum): from 22 s (12 atoms, 81 k-points, 4 steps) to 88 s (32 atoms, 45 k-points, 5 steps) on 16 vCPUs (AMD EPYC), summing to 5.2 min.", "r²SCAN single point, 8 runs (spin-polarised): from 19 s (12 atoms, 169 k-points, cell with vacuum) to 1.9 min (32 atoms, 91 k-points, cell with vacuum) on 16 vCPUs (AMD EPYC), summing to 8.6 min.", "r²SCAN single point, 3 runs (4 atoms, spin-polarised): from 67 s (3,211 k-points) to 2.1 min (3,510 k-points) on 4 vCPUs (AMD EPYC), summing to 4.6 min.", "Together these used 5.1 vCPU-hours.", "These runs were for 6 cuts of its faces together."]}}